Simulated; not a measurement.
{"formula": "La4CuZnRh2O12", "space_group": "P-1", "property": "Bader charges", "method": {"name": "r²SCAN+U (U = 3 eV on Cu), with Bader's analysis of the density", "program": "our DFT code", "known_error": "In our tests on over 100 crystals, our DFT code's and VASP's mean charges of an element differed by 0.01 e in the median, and by about 0.3 e at most, in perchlorates, where our DFT code's match a calculation with all the electrons."}, "notes": ["A Bader charge is not an oxidation state: in a salt it's usually smaller, and in an alloy it also counts how the atoms share the space.", "Our own script averages the atoms' charges, and gives any maximum of the density on a bond between two like atoms of a non-metal or metalloid to those atoms.", "The remaining notes are on the crystal's structure and ground state.", "r²SCAN+U can choose the wrong magnetic order, or give one to a crystal that really has none.", "Where Cu is beyond divalent, the gap and the moments can be false: r²SCAN with a U gave both to LaCuO₃, whose films are paramagnetic metals (Wang et al., arXiv:2504.07369, 2025)."], "caution": "The crystal's structure or ground state is in some doubt; see the notes after the results.", "structure": {"cell": {"a": 5.59, "b": 5.702, "c": 7.811, "alpha": 90.2, "beta": 90.21, "gamma": 90.89}, "sites": [["La", "2i", 0.0105, 0.551, 0.7535], ["La", "2i", 0.4903, 0.0511, 0.7521], ["Cu", "1a", 0, 0, 0], ["Zn", "1h", 0.5, 0.5, 0.5], ["Rh", "1b", 0, 0, 0.5], ["Rh", "1e", 0.5, 0.5, 0], ["O", "2i", 0.0889, 0.023, 0.2461], ["O", "2i", 0.2007, 0.2849, 0.5462], ["O", "2i", 0.2005, 0.2965, 0.9549], ["O", "2i", 0.2839, 0.7991, 0.5436], ["O", "2i", 0.3136, 0.7817, 0.9532], ["O", "2i", 0.4149, 0.5217, 0.2476]], "relaxed_in": "r²SCAN+U (U = 3 eV on Cu)", "starting_structure": "a calculated one from the Materials Project"}, "values": {"mean_charges_e": {"La": 2.17, "Cu": 1.23, "Zn": 1.39, "Rh": 1.55, "O": -1.2}, "mean_basin_volumes_Å3": {"La": 17.4, "Cu": 8.5, "Zn": 8.3, "Rh": 10.7, "O": 11.8}}, "ground_state": {"method": "r²SCAN+U", "program": "our DFT code", "energy_above_hull_meV_per_atom": 4, "magnetic_order": "ferromagnetic"}, "notes_on_the_results": {"notes": ["The remaining notes are on the crystal's structure and ground state.", "The crystal has moments on Rh, which has no U, and in our tests on such compounds so narrow a gap in r²SCAN+U was typically a seventh of HSE06's.", "The ground state leaves out spin–orbit coupling, which is strong on Rh, and can change or remove the moments, and with them the order and any gap."]}, "run_times": {"this_property": ["Our DFT code, r²SCAN+U single point with Bader charges (20 atoms, 360 k-points, spin-polarised): 2.5 min on 16 vCPUs (AMD EPYC)."]}}